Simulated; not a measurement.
{"formula": "GeSiS4", "space_group": "I-4", "property": "dielectric response", "method": {"name": "r²SCAN perturbation theory, at 0 K", "program": "dft", "known_error": "In our tests against measurements, in r²SCAN, electronic permittivities of main-group and closed-shell compounds were typically 4% too high (65 crystals), and static ones under 20 were 4% off (85, mostly measured at room temperature)."}, "notes": ["The indices and the reflectance, at normal incidence, hold well below the gap and above the vibrations, and the polarisability is by Clausius and Mossotti's relation. A single permittivity is a mean over directions, and the single index and the reflectance follow from the mean electronic permittivity. The principal indices are listed lowest first, and the birefringence is their spread.", "Tensors have x along a and y in the plane of a and b, and a Born tensor is that of the atom at its site's listed position, with a row for each direction of the field.", "The listed frequencies are harmonic, at Γ and transverse, with each degenerate set given once. Stability away from Γ wasn't calculated.", "The static permittivity is for a cell that keeps its shape, so it leaves out any part from a piezoelectric strain.", "The remaining notes are on the crystal's structure and ground state.", "The gap in r²SCAN is typically 20 to 30% too narrow, by our tests."], "values": {"static_permittivity": 7.64, "electronic_permittivity": 5.15, "ionic_permittivity": 2.48, "refractive_index": 2.27, "principal_refractive_indices": [2.256, 2.256, 2.298], "birefringence": 0.042, "reflectance_below_the_gap": 0.151, "electronic_polarisability_Å3_per_formula_unit": 19.4, "static_permittivity_tensor": [[7.18, 0, 0], [0, 7.18, 0], [0, 0, 8.55]], "electronic_permittivity_tensor": [[5.09, 0, 0], [0, 5.09, 0], [0, 0, 5.28]], "born_charges_e": [{"site": "Ge", "mean": 3.05, "tensor": [[2.97, -0.95, 0], [0.95, 2.97, 0], [0, 0, 3.21]]}, {"site": "Si", "mean": 2.97, "tensor": [[2.96, 1.3, 0], [-1.3, 2.96, 0], [0, 0, 2.98]]}, {"site": "S", "mean": -1.5, "tensor": [[-1.05, 0.01, 0.11], [0.18, -1.92, -0.79], [0.16, -0.74, -1.55]]}], "infrared_active_frequencies_cm-1": [112, 170, 199, 257, 375, 389, 472, 527], "permittivity_that_each_adds": [0.26, 0.67, 0.24, 0.0, 0.17, 0.49, 0.24, 0.4], "other_optical_frequencies_cm-1": [167, 304, 398], "highest_polar_longitudinal_frequency_cm-1": 562}, "structure": {"cell": {"a": 5.62, "c": 8.846}, "sites": [["Ge", "2a", 0, 0, 0], ["Si", "2c", 0, 0.5, 0.25], ["S", "8g", 0.2229, 0.2592, 0.1288]], "relaxed_in": "r²SCAN", "starting_structure": "a calculated one from the Alexandria database"}, "ground_state": {"method": "r²SCAN", "program": "dft", "energy_above_hull_meV_per_atom": 9, "magnetic_order": "none"}, "notes_on_the_results": {"notes": ["Of the 2.48 that the ions add to the mean permittivity, 0.67 comes from the vibration at 170 cm⁻¹ (kinetic energy 63% S and 36% Ge), 0.49 from that at 389 cm⁻¹ (71% S and 28% Ge) and 0.40 from that at 527 cm⁻¹ (62% Si and 36% S). The lowest vibration that adds 0.1 or more is at 112 cm⁻¹ (93% S), and adds 0.26. The polar vibrations' mean frequency, weighted by what each adds and taken over inverse squares, is 208 cm⁻¹.", "The lowest optical vibration's kinetic energy is 93% S, and the highest one's 62% Si and 36% S."]}, "run_times": {"this_property": ["r²SCAN DFPT Γ-point phonons, permittivity and Born charges with their ground state (6 atoms, 4×4×4 k-mesh, 4×4×4 k-mesh for the field's response in a reduced basis): 2.7 min on 4 vCPUs (AMD EPYC)."]}}